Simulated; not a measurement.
{"formula": "MgCdO2", "space_group": "R3m", "property": "point defect", "of": {"defect": "N on O's site", "site": ["O", "3a", 0, 0, 0.8858]}, "method": {"name": "r²SCAN supercell at one k-point, searched from several starting structures in PBEsol, corrected for its size, and set against HSE06's band edges", "program": "VASP 6.6.1, with our DFT code for the band edges and the permittivity, and pydefect 0.10.1 for the correction", "known_error": "Twenty-four acceptors' levels were 0.26 eV from measured ones on average, and mostly too deep; formation energies were 0.5 eV off for Schottky and Frenkel pairs, nearly all in halides, and a like calculation of neutral oxygen vacancies was 0.8 eV off."}, "notes": ["The remaining notes are on the crystal's structure and ground state.", "The gap of an oxide of Zn, Cd, In or tetravalent Sn in r²SCAN is often half the real one."], "caution": "Some of these results are doubtful; see the notes after them.", "values": {"host_band_gap_eV": 2.17, "stable_charges": [1, 0, -1], "transition_levels": [{"charges": "+1/0", "above_valence_band_eV": 0.9, "below_conduction_band_eV": 1.27}, {"charges": "0/-1", "above_valence_band_eV": 1.98, "below_conduction_band_eV": 0.19}], "formation_energy_with_fermi_level_at_valence_band_top_eV": {"+1": 2.5, "0": 3.41, "-1": 5.39}, "formation_energy_with_fermi_level_in_mid_gap_eV": 3.41, "growth_for_these_energies": {"favours_the_defect": "most", "chemical_potentials_from_elements_at_0_K_eV": {"N": -1.03, "O": -2.51}, "in_equilibrium_with": ["the phases into which the crystal would decompose, in its place", "elemental Cd", "N₂ gas at 1000 K and 1 bar", "solid CdO from the Materials Project"]}, "unpaired_electrons": {"+1": 2, "0": 1, "-1": 0}, "capture_of_a_carrier": {"charge_before": -1, "captures": "hole", "zero_phonon_line_eV": 1.98, "relaxation_energy_eV": 0.47, "mean_phonon_energy_meV": 48, "huang_rhys_factor": 9.8, "classical_barrier_to_nonradiative_capture_eV": 1.23, "emission_peak_if_radiative_eV": 1.51, "emission_width_at_300_K_eV": 0.41}}, "structure": {"cell": {"a": 3.37, "c": 17.02}, "sites": [["Mg", "3a", 0, 0, 0], ["Cd", "3a", 0, 0, 0.4965], ["O", "3a", 0, 0, 0.3676], ["O", "3a", 0, 0, 0.8858]], "relaxed_in": "r²SCAN", "starting_structure": "a calculated one from the Alexandria database"}, "ground_state": {"method": "r²SCAN", "program": "our DFT code", "energy_above_hull_meV_per_atom": 153, "magnetic_order": "none"}, "notes_on_the_results": {"notes": ["Charges from +1 to −1 were calculated, in a supercell of 64 atoms whose images lie 9.6 Å apart. There, at one mean-value k-point, away from Γ, VASP relaxed ten defect structures with PBEsol, and then, with r²SCAN, the best at each charge that the defect held. A relaxation stops, often at its first step in the second functional, once it is predicted to gain under 4 meV more in the first or 8 meV in the second, and that gain is counted. One that runs out of steps may have up to 50 meV left. The size correction (after Kumagai and Oba) uses a static permittivity of 7.1 to 8.0 by axis. Of two sites it is on the one that is lowest at a charge of −1, by 0.26 eV in PBEsol. Its other charges were started only there, and on another site its levels may differ.", "Aligned by the mean electrostatic potential, HSE06's valence-band top lies 0.71 eV below r²SCAN's, and its conduction-band bottom 0.26 eV above r²SCAN's, whose gap is 1.20 eV with the supercell's settings. Unless it is said below, a deep level stays put while those edges move, so its depth changes by that edge's shift.", "At a charge of −1, it has 1 Mg at 1.96 Å and 3 Cd at 2.12 Å, where O had 1 Mg at 1.94 Å and 3 Cd at 2.17 Å. At a charge of 0, with one unpaired electron and 65% of the atoms' spin on one N, it has 1 Mg at 2.01 Å and 3 Cd at 2.16 to 2.20 Å, where O had 1 Mg at 1.94 Å and 3 Cd at 2.17 Å. At a charge of +1, with two unpaired electrons and 60% of the atoms' spin on one N, it has 1 Mg at 2.06 Å and 3 Cd at 2.24 Å, where O had 1 Mg at 1.94 Å and 3 Cd at 2.17 Å.", "These energies put the crystal 153 meV per atom above its competing phases of other formulas, so it is taken as level with them, which narrows the chemical potentials' range or fixes them.", "At a charge of −1 the defect can capture a hole from the valence-band top, which frees 1.98 eV. The atoms then move, by 2.4 amu^½ Å in mass-weighted distance, and give 0.47 eV to phonons, so the emission peaks at 1.51 eV. Of that relaxation, 0.22 eV is the correction for the cell's size, mostly for the ions' polarisation beyond it. The motion and its forces are only those within the cell. By the forces that set off that motion, the phonons' mean energy is 48 meV, and so the Huang–Rhys factor is 9.8. That makes the band 0.35 eV wide at half its height in the cold, and 0.41 eV at 300 K. The two states' parabolas cross 1.2 eV up, which is the classical barrier to capture without light. Any error in HSE06's gap passes into these energies. Stiff modes rule the phonons' mean energy, so the Huang–Rhys factor is a lower bound. In our tests in GaN, this method's emission peaks were 0.15 to 0.9 eV too low.", "N₂ and O₂ are taken as no richer than at 1000 K and 1 bar, and all else is at 0 K. No growth is in equilibrium with so unstable a crystal. Its own atoms' chemical potentials are on average 0.15 eV higher than those that are used, and one element's may be many times that, which would shift the formation energies, but not the levels.", "The level (0/−1) lies inside r²SCAN's own conduction band, and would leave the gap if it moved with that edge to HSE06's. Each charge's spin was chosen at a k-point that splits degenerate levels, and in PBEsol unless another came close there, so a higher one may be the true one. Only the nearest neighbours are listed, so longer bonds may be left out.", "The remaining notes are on the crystal's structure and ground state.", "Another structure of this formula, one from OQMD in space group R-3m, lies 95 meV per atom below the crystal."]}, "run_times": {"this_property": ["Our DFT code, r²SCAN single point (4 atoms, 196 k-points): 5 s on 4 vCPUs (Intel Xeon).", "Our DFT code, HSE06 single point (4 atoms, 256 k-points): 11 s on 16 vCPUs (Intel Xeon).", "Our DFT code, r²SCAN single point with band energies (4 atoms, 432 k-points, bands at 4 k-points): 5 s on 4 vCPUs (Intel Xeon).", "Our DFT code, r²SCAN DFPT Γ-point phonons, permittivity and Born charges with their ground state (4 atoms, 500 k-points, further k-points of its own for the field's response): 18 s on 16 vCPUs (Intel Xeon).", "pydefect, finite-size charge corrections, 11 runs: 2 to 4 s each on 4 vCPUs, summing to 31 s.", "Its runs, timed or not, include those on the perfect crystal, and any on an element, but not those behind its hull of competing phases."]}}